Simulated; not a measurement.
{"formula": "Y3Al5O12", "space_group": "Ia-3d", "property": "a dopant's or impurity's charge states, levels and formation energy", "of": {"defect": "Sc on Al's site", "site": ["Al", "16a", 0, 0, 0]}, "series": ["Guests on Al's site in Y3Al5O12 (Ia-3d)", "Sc on Al's site in different crystals"], "results": {"r²SCAN": {"method": {"name": "r²SCAN supercell at one k-point, searched from several starting structures in PBEsol, corrected for its size, and set against HSE06's band edges, with the energies of the states that are stable or nearly so from a larger supercell of 160 atoms", "program": "VASP 6.6.1 for the supercells and the alignment of the band edges, and our DFT code for the host's permittivities, gap in HSE06 and competing phases, with our own scripts for the search, the relaxations and the size correction", "known_error": "As it's run here, against 16 measured levels of s and p elements on a site (12 in Si or Ge), this method was 0.09 eV off on average, or 7% of the gap (34% at worst), where guessing mid-gap is 31% off. That passed our mark. It gave no value for 2 more. The tests of the method as it's run here weren't blind: the calculation, and our rules for which values count, were refined after results on those cases had been seen, though nothing was fitted to them. Formation energies were checked only for 8 interstitial 3d metals in Si, and were 0.43 eV (16%) from measured ones on average, and mostly too low.", "formation_energies": "They are VASP's, all lowered by 0.15 eV, which is our DFT code's difference from it on single points at a charge of 0, each with its own elements. That is because VASP's PAW files here are lighter."}, "values": {"host_band_gap_in_HSE06_eV": 6.25, "stable_charges": [0], "transition_levels": [], "formation_energy_with_fermi_level_at_valence_band_top_eV": {"0": 0.2}, "formation_energy_with_fermi_level_in_mid_gap_eV": 0.2, "growth_for_these_energies": {"favours_the_defect": "most", "chemical_potentials_from_elements_at_0_K_eV": {"Sc": -8.15, "Al": -6.85}, "in_equilibrium_with": ["solid Y₃Sc₂Al₃O₁₂ from the Materials Project"]}}, "bader_charges": {"method": "Bader's partition of r²SCAN's density in our DFT code, on VASP's structures and spins, in units of e. They are usually much smaller than formal charges.", "by_the_cell's_charge": {"0": {"guest": 2.11, "atom_that_it_replaces": 2.61, "nearest_neighbours": [{"element": "O", "count": 6, "mean_charge": -1.56, "in_the_perfect_crystal": -1.64}]}}}, "second_code": {"method": "Our DFT code repeated the stable states in r²SCAN as single points on VASP's structures and spins, with its own PAW files and its own energies of the elements. It then searched each for a lower electronic state, with the spin free and the atoms held. The structures, the band edges, any change in a larger supercell and any hydrogen-like estimate are taken from the first calculation, so those aren't checked. For a localised carrier only the closed shell at its structure was repeated, since its energy is taken from that.", "formation_energy_from_the_elements_in_mid_gap": {"dft_eV": -1.11, "difference_as_percent": -16.1}, "search_by_charge": {"0": "It found no state more than 0.05 eV lower."}}}, "HSE06": {"method": {"name": "HSE06 supercell at one k-point, with the atoms relaxed from where r²SCAN left them after a search in PBEsol, and corrected for its size, with r²SCAN's changes of energy in a larger supercell of 160 atoms", "program": "Our DFT code, after the semilocal runs in VASP 6.6.1, with our own scripts for the search, the relaxations and the size correction", "known_error": "As it's run here, against 18 measured levels of s and p elements on a site (13 in Si or Ge), this method was 0.08 eV off on average, or 9% of the gap (36% at worst), and mostly too high, where guessing mid-gap is 32% off. That passed our mark. The tests of the method as it's run here weren't blind: the calculation, and our rules for which values count, were refined after results on those cases had been seen, though nothing was fitted to them."}, "values": {"stable_charges": null, "transition_levels": null}}, "DD-RSH-CAM": {"method": {"name": "DD-RSH-CAM supercell at one k-point, with the atoms relaxed from where r²SCAN left them after a search in PBEsol, and corrected for its size, with r²SCAN's changes of energy in a larger supercell of 160 atoms", "program": "Our DFT code, after the semilocal runs in VASP 6.6.1, with our own scripts for the search, the relaxations and the size correction", "known_error": "As it's run here, against 16 measured levels of s and p elements on a site (13 in Si or Ge), this method was 0.10 eV off on average, or 10% of the gap (42% at worst), and mostly too high, where guessing mid-gap is 31% off. That passed our mark. It gave no value for 2 more. The tests of the method as it's run here weren't blind: the calculation, and our rules for which values count, were refined after results on those cases had been seen, though nothing was fitted to them."}, "values": {"host_band_gap_eV": 8.08, "stable_charges": null, "transition_levels": [{"charges": "+1/0", "above_valence_band_eV": null, "below_conduction_band_eV": null}]}}}, "formation_energy_from_the_elements_in_mid_gap": {"about": "The guest comes from its element at 0 K, and any atom that it replaces returns to its own, so no compound limits their chemical potentials. The Fermi level is in the middle of HSE06's gap, and each method has its own lowest charge there. The elements have r²SCAN's structures and magnetic orders in each method, but for weak moments and moves worth under 0.05 eV, and any change that r²SCAN found in a larger supercell is added in each. Unless it's noted otherwise, the r²SCAN and rev-vdW-DF2 values are VASP's, shifted by our DFT code's difference from it on single points in r²SCAN. The HSE06 value comes from the same code and supercells as its levels, with no dispersion forces. The rev-vdW-DF2 value comes from single points in VASP on r²SCAN's structures and spins, at each charge within 0.5 eV of the lowest in r²SCAN. HSE06's and rev-vdW-DF2's formation energies haven't been checked against measurements.", "r²SCAN": {"program": "VASP, shifted towards our DFT code", "charge": 0, "energy_eV": -1.11}, "HSE06": {"no_value": "It isn't settled in this method."}, "rev-vdW-DF2": {"program": "VASP, shifted towards our DFT code", "charge": 0, "energy_eV": -1.03}, "agreement": {"on_the_sign": "they agree", "spread_eV": 0.08, "spread_as_percent_of_the_mean_size": 7}}, "explaining_quantities": {"about": "These are for the first supercell, and the charges that came out stable, except those whose energy is only an estimate. Each functional relaxes from the last one's structure, and stops once it's predicted to gain under 8 meV more (16 in r²SCAN, after its first step), so distances may be a few hundredths of an Å off its own minimum, or still the last one's. One k-point can split bonds that should be equal, by as much as 6% for a soft centre in a narrow gap, and so a splitting of that size doesn't show a real distortion. A guest's move off its site may be false too. Orbitals are Kohn–Sham ones at the supercell's one k-point, which misses the band edges, and count from that functional's own valence-band top with no correction for the cell's charge, so they aren't transition levels. The nearest atoms needn't all be bonded.", "host_band_edges_on_r²SCAN's_structure_with_the_mean_potentials_aligned": {"r²SCAN": {"valence_band_top_eV": 0.0, "conduction_band_bottom_eV": 5.12}, "HSE06": {"valence_band_top_eV": -0.83, "conduction_band_bottom_eV": 5.42}}, "host_static_permittivity_in_r²SCAN_principal_values": [11.2, 11.2, 11.2], "r²SCAN": {"moments_and_shares": "within VASP's atomic spheres", "nearest_atoms_of_the_replaced_atom_Å": {"O": [1.92, 1.92, 1.92, 1.92, 1.92, 1.92]}, "by_charge": {"+1": {"is_settled": false, "nearest_atoms_Å": {"O": [2.05, 2.06, 2.07, 2.07, 2.07, 2.13]}, "guest_off_its_site_Å": 0.04, "largest_move_of_a_host_atom_Å": 0.27, "percent_of_the_trapped_carrier_on_the_guest": 0}, "0": {"nearest_atoms_Å": {"O": [2.08, 2.08, 2.08, 2.08, 2.08, 2.08]}, "guest_off_its_site_Å": 0.0, "largest_move_of_a_host_atom_Å": 0.16, "the_cell's_moment_μB": 0, "highest_filled_orbital": {"eV": -0.11, "percent_on_the_guest": 0}, "lowest_empty_orbital": {"eV": 5.36, "percent_on_the_guest": 0}}}}, "HSE06": {"moments_and_shares": "Hirshfeld's and Voronoi's, in our DFT code", "nearest_atoms_of_the_replaced_atom_Å": {"O": [1.93, 1.93, 1.92, 1.93, 1.93, 1.93]}, "by_charge": {"+2": {"is_settled": false, "nearest_atoms_Å": {"O": [1.96, 1.97, 2.06, 2.07, 2.08, 2.17]}, "guest_off_its_site_Å": 0.29, "largest_move_of_a_host_atom_Å": 0.99, "the_cell's_moment_μB": 0, "highest_filled_orbital": {"eV": -0.14, "percent_on_the_guest": 0}, "lowest_empty_orbital": {"eV": 5.07, "percent_on_the_guest": 1}}, "0": {"is_settled": false, "nearest_atoms_Å": {"O": [2.06, 2.06, 2.06, 2.06, 2.06, 2.06]}, "guest_off_its_site_Å": 0.0, "largest_move_of_a_host_atom_Å": 0.15, "the_cell's_moment_μB": 0, "highest_filled_orbital": {"eV": -0.12, "percent_on_the_guest": 0}, "lowest_empty_orbital": {"eV": 6.53, "percent_on_the_guest": 0}}}}, "DD-RSH-CAM": {"moments_and_shares": "Hirshfeld's and Voronoi's, in our DFT code", "nearest_atoms_of_the_replaced_atom_Å": {"O": [1.92, 1.92, 1.92, 1.92, 1.92, 1.92]}, "by_charge": {"+2": {"is_settled": false, "nearest_atoms_Å": {"O": [1.95, 1.97, 2.05, 2.06, 2.08, 2.16]}, "guest_off_its_site_Å": 0.27, "largest_move_of_a_host_atom_Å": 0.99, "the_cell's_moment_μB": 0, "highest_filled_orbital": {"eV": -0.15, "percent_on_the_guest": 0}, "lowest_empty_orbital": {"eV": 7.37, "percent_on_the_guest": 1}}, "+1": {"is_settled": false, "nearest_atoms_Å": {"O": [2.07, 2.07, 2.07, 2.07, 2.07, 2.09]}, "guest_off_its_site_Å": 0.02, "largest_move_of_a_host_atom_Å": 0.21, "the_cell's_moment_μB": 1, "moment_on_the_guest_μB": 0.0, "highest_filled_orbital": {"eV": -0.13, "percent_on_the_guest": 0}, "lowest_empty_orbital": {"eV": 3.95, "percent_on_the_guest": 0}}, "0": {"is_settled": false, "nearest_atoms_Å": {"O": [2.06, 2.06, 2.06, 2.06, 2.06, 2.06]}, "guest_off_its_site_Å": 0.0, "largest_move_of_a_host_atom_Å": 0.15, "the_cell's_moment_μB": 0, "highest_filled_orbital": {"eV": -0.13, "percent_on_the_guest": 0}, "lowest_empty_orbital": {"eV": 8.34, "percent_on_the_guest": 0}}}}}, "structure": {"host": {"relaxed_in": "r²SCAN", "relaxed_by": "our DFT code", "cell": {"a": 12.01}, "sites": [["Y", "24c", 0.125, 0, 0.25], ["Al", "16a", 0, 0, 0], ["Al", "24d", 0.375, 0, 0.25], ["O", "96h", 0.0307, 0.0504, 0.649]], "starting_structure": "a measured one from the Crystallography Open Database"}, "defect_in_r²SCAN": {"supercell_vectors_Å": [[6.005, 6.005, -6.005], [6.005, 6.005, 6.005], [6.005, -6.005, -6.005]], "the_16_nearest_atoms_from_the_guest_by_charge_Å": {"+1, not settled": [["O", 0.4, -0.71, -1.88], ["O", -1.91, 0.33, -0.7], ["O", -0.67, -1.91, 0.43], ["O", 0.71, 1.92, -0.33], ["O", 1.89, -0.38, 0.76], ["O", -0.51, 0.8, 1.91], ["Y", -1.5, -0.06, -3.02], ["Al", 0.0, 3.05, -1.47], ["Y", -0.02, -3.06, -1.47], ["Al", -3.09, 1.42, -0.03], ["Y", 3.06, 1.5, 0.06], ["Al", 3.05, -1.52, 0.08], ["Y", -3.04, -1.55, 0.02], ["Al", 1.53, -0.05, -3.05], ["Y", 1.52, 0.01, 3.07], ["Al", 0.0, -3.07, 1.56]], "0": [["O", 0.38, -0.7, -1.92], ["O", -1.92, 0.37, -0.7], ["O", 0.7, 1.92, -0.37], ["O", -0.37, 0.7, 1.92], ["O", 1.92, -0.38, 0.7], ["O", -0.7, -1.92, 0.38], ["Y", -1.51, -0.02, -3.04], ["Y", 0.02, 3.04, 1.51], ["Y", 3.04, 1.51, 0.02], ["Y", -3.04, -1.51, -0.02], ["Y", -0.02, -3.04, -1.51], ["Y", 1.52, 0.02, 3.05], ["Al", 0.01, 3.06, -1.51], ["Al", -3.06, 1.51, -0.01], ["Al", 1.52, -0.01, -3.06], ["Al", -1.51, 0.01, 3.07]]}}}, "notes": {"on all the methods": ["Charges from +2 to −2 were calculated, in a supercell of 80 atoms whose images lie 10.4 Å apart. There, at one mean-value k-point, away from Γ, VASP relaxed 51 defect structures with PBEsol, and then, with r²SCAN, the best at each charge that the defect held. A relaxation stops, often at its first step in the second functional, once it is predicted to gain under 4 meV more in the first or 8 meV in the second (16 after its first step), and that gain is counted. One that runs out of steps may have up to 50 meV left. The size correction (after Kumagai and Oba) uses a static permittivity of 11.2. Of the structures in PBEsol, 4 began from random distortions on the reported site, at a charge of 0. Where PBEsol left other forms near the best there, the lowest few were relaxed in r²SCAN too. That stage found no clearly lower state that is counted. Each of two sites of Al had its own search through the charges. The numbers here are for the site Al1, on which the defect costs least in r²SCAN, to within 0.1 eV, in mid-gap.", "An electron that might trap itself beside it wasn't sought.", "An element's sites are numbered in the order in which the structure lists them.", "Every value leaves out spin–orbit coupling, which in r²SCAN hardly changes the host's gap.", "The host was relaxed with its symmetry kept. On a coarser k-mesh that both codes took, VASP's gap with the supercell's PAW files differs from our DFT code's in HSE06 by +0.012 eV (+0.2%).", "DD-RSH-CAM's share of exact exchange comes from the electronic permittivity in r²SCAN, and wasn't made self-consistent. Fitted to the screening in the random-phase approximation on r²SCAN's bands, its inverse range is 1.45 Å⁻¹.", "The search can still miss a lower structure. In 91 settled defects of a random sample, twelve further random starting structures at each charge that they held lowered the least energy at some Fermi level by over 0.1 eV in 11, in r²SCAN's first supercell. The median of those falls was 0.4 eV (17% of the gap), and the largest 1.9 eV. Counting unstable charges too, 27 of 424 states fell by over 0.1 eV. This record's values include no such further random structures.", "To scale any error here, 0.1 eV is 1.6% of this crystal's gap in HSE06. The tests and other runs of ours that the methods' notes cite mostly used earlier builds of the programs."], "on r²SCAN": ["Aligned by the mean electrostatic potential, HSE06's valence-band top lies 0.83 eV below r²SCAN's, and its conduction-band bottom 0.31 eV above r²SCAN's, whose gap is 5.12 eV with the supercell's settings. Unless it is said below, a deep level stays put while those edges move, so its depth changes by that edge's shift.", "With r²SCAN, VASP also relaxed the states that are stable or nearly so in a larger supercell, of 160 atoms whose images lie 12.0 Å apart, and corrected them likewise. That changed their energies by 0.00 eV at +1 with the hole trapped and −0.03 eV at 0. The results include those changes, while the structures and the relaxation that follows a capture are the first cell's. Any other charge takes the change of the nearest one that was repeated without a trapped carrier. Counting from the valence-band top, the first cell alone gave (+1/0) at 0.71 eV. Not all of that is settled.", "At a charge of 0, it has 6 O at 2.08 Å, where Al had 6 O at 1.92 Å. At a charge of +1 the defect has the localised hole. 61% of its orbital is on one O, with 18% on another O nearby. The first O's 2 bonds to Al, of 1.77 to 1.93 Å, lengthen by between 0.05 and 0.10 Å, and its 2 bonds to Y, of 2.32 to 2.48 Å, lengthen by between 0.10 and 0.24 Å. The O moves 0.19 Å relative to those neighbours.", "At a charge of +2 it or the atoms near it can rearrange, but the best such structure that was found misses being stable by 0.78 eV where it comes nearest: it has 6 O at 1.96 to 2.18 Å, where Al had 6 O at 1.92 Å, and lies 0.3 Å off the site, and one O atom has moved 1.0 Å off its site, and two O have formed a bond of 1.50 Å.", "The following capture's numbers are only for information, and aren't settled, since the energy of one of its two charges isn't. At a charge of +1 the defect can capture an electron from the conduction-band bottom, which frees 5.57 eV. The atoms then move, by 2.1 amu^½ Å in mass-weighted distance, and give 1.32 eV to phonons, so the emission peaks at 4.25 eV. Of that relaxation, 0.39 eV is the correction for the cell's size, mostly for the ions' polarisation beyond it. The motion and its forces are only those within the cell. By the forces that set off that motion, the phonons' mean energy is 63 meV, and so the Huang–Rhys factor is 21. That makes the band 0.68 eV wide at half its height in the cold, and 0.74 eV at 300 K. The two states' parabolas cross 3.4 eV up, which is the classical barrier to capture without light. Any error in HSE06's gap passes into these energies.", "Where Sc has a partly filled d or f shell, its levels are less sure, since r²SCAN misplaces such a shell.", "The levels on the other site are only for information, and are from r²SCAN's energies in the first supercell, counted from HSE06's valence-band top. On Al2 it costs 1.10 eV more in mid-gap, and has (+3/+1) unsettled at 0.18 eV; (+1/0) at 0.65 eV.", "A hole traps itself beside it by 0.69 eV, and in the perfect crystal by 0.66 eV, so the defect hardly binds it, and the energy and levels at a charge of +1 aren't counted.", "These numbers aren't settled, and are only for information. With the Fermi level at the valence-band top, the formation energy came out at 0.29 eV at a charge of +2 and −0.49 eV at +1. A localised carrier's energy is from an orbital of the distorted cell without it, and moves with its band edge from r²SCAN to HSE06. Counted from the valence-band top, the runs put the level (+1/0) at 0.69 eV.", "O₂ is taken as no richer than at 1000 K and 1 bar, and all else is at 0 K.", "HSE06 often makes so wide a gap too narrow, by a few tenths of an eV or, in the widest, by over 2 eV, so levels may lie further from one edge or both than is given, and one just inside the true gap may be missed. The edges' error also passes into the formation energies of charged states, and of those with a shallow or localised carrier.", "The chemical potentials rest on energies at 0 K in r²SCAN, by our DFT code, of the elements, the host and any competing phases, each relaxed within its symmetry and searched for lower magnetic states in small cells. Those phases were picked from lists of known and predicted crystals by earlier calculations and learned potentials' estimates, so one may have been missed. Unmeasured cells that seem to be only the host with a little of the guest weren't counted.", "The formation energy depends only on the difference between the two chemical potentials, and other pairs may give the same.", "Only the nearest neighbours are listed, so longer bonds may be left out."], "on HSE06": ["Our DFT code then relaxed the perfect cell and three of the defect's structures in HSE06, on the same lattice. The perfect cell's atoms moved by up to 0.01 Å, which gained 0.02 eV, and the defect's structures were given the same moves beforehand. The valence-band top and the gap of 6.28 eV are HSE06's by our DFT code for the crystal's own cell, whose atoms were relaxed likewise, but on a k-mesh and with its symmetry kept. That widened the gap by 0.03 eV.", "At each structure's end our DFT code searched for a lower electronic state, with the net spin free. The atoms were held in that search, so it can miss a state that is lower only once they have moved. For the states that count it found none more than 0.03 eV lower.", "With r²SCAN, VASP also relaxed the states that are stable or nearly so in a larger supercell, of 160 atoms whose images lie 12.0 Å apart, and corrected them likewise. That changed their energies by 0.00 eV at +1 and −0.03 eV at 0. HSE06 wasn't run in that cell, and its energies at those charges are given the same changes. Any other charge takes the change of the nearest one that was repeated without a trapped carrier. Where its own hole is spread and not trapped, that state takes the change of the one without it.", "Its levels in HSE06 aren't settled, since the study in r²SCAN, with self-interaction taken out, traps a hole on it, and the hybrid binds it less than that study does, and by under 0.6 eV if at all, starting from a structure from that study.", "Counting from the valence-band top, the study from r²SCAN's energies, in HSE06's gap of 6.25 eV on r²SCAN's structure, has (+1/0) at 0.69 eV. That study's energy at a charge of +1 isn't plain r²SCAN's, whose self-interaction tends to spread a carrier. The trapped hole's energy is taken from its orbital, as calculated in the same structure without that carrier. Not all of that study's levels are settled.", "These further numbers aren't settled. By HSE06's own states, at +2, +1 and 0, (+2/+1) lies 0.01 eV above the valence-band top, and (+1/0) lies 0.10 eV above the valence-band top."], "on DD-RSH-CAM": ["Our DFT code then relaxed the perfect cell and three of the defect's structures in DD-RSH-CAM, on the same lattice. The perfect cell's atoms moved by up to 0.02 Å, which gained 0.08 eV, and the defect's structures were given the same moves beforehand. The valence-band top and the gap of 8.08 eV are DD-RSH-CAM's by our DFT code for the crystal's own cell, whose atoms were relaxed likewise, but on a k-mesh and with its symmetry kept. That widened the gap by 0.01 eV. DD-RSH-CAM's share of exact exchange falls from 100% at short range to 29% at long range, which is the inverse of the crystal's electronic permittivity, and is half way between at 0.3 Å.", "The study in r²SCAN has these doubts. A hole traps itself beside it by 0.69 eV, and in the perfect crystal by 0.66 eV, so the defect hardly binds it, and the energy and levels at a charge of +1 aren't counted. The hybrid started only from its structures, so a level beside a charge of +1 isn't settled here either.", "At a charge of +2, some of the holes are in a bond between the host's own O atoms. In DD-RSH-CAM the lowest such bond that we found in the perfect crystal, calculated likewise, has its own level (+2/0) 1.56 eV above the valence-band top. The defect's state in DD-RSH-CAM lies 0.67 eV higher than it would with such holes in such bonds far away (by that bond's energy in the first supercell), so they are taken as the host's, and that method counts no charge from +2 up. Whether a charge more positive than +1 is stable isn't known.", "At each structure's end our DFT code searched for a lower electronic state, with the net spin free. The atoms were held in that search, so it can miss a state that is lower only once they have moved. For the states that count it found none more than 0.03 eV lower.", "With r²SCAN, VASP also relaxed the states that are stable or nearly so in a larger supercell, of 160 atoms whose images lie 12.0 Å apart, and corrected them likewise. That changed their energies by 0.00 eV at +1 and −0.03 eV at 0. DD-RSH-CAM wasn't run in that cell, and its energies at those charges are given the same changes. Any other charge takes the change of the nearest one that was repeated without a trapped carrier. Where its own hole is spread and not trapped, that state takes the change of the one without it.", "As the Fermi level rises through the gap, the defect's charge seems to go from +2 to +1, then 0. (+2/+1) isn't settled, and came out 1.08 eV above the valence-band top and 7.00 eV below the conduction-band bottom. (+1/0) isn't settled, and came out 1.42 eV above the valence-band top and 6.66 eV below the conduction-band bottom. No negative state was found to be stable in the gap.", "Counting from the valence-band top, the study from r²SCAN's energies, in HSE06's gap of 6.3 eV, has (+1/0) at 0.69 eV. That puts (+1/0) 5.57 eV below HSE06's conduction-band bottom. That study's energy at a charge of +1 isn't plain r²SCAN's, whose self-interaction tends to spread a carrier. The trapped hole's energy is taken from its orbital, as calculated in the same structure without that carrier. Not all of that study's levels are settled.", "At a charge of 0, it has 6 O at 2.06 Å, where Al had 6 O at 1.92 Å. At a charge of +1, with one unpaired electron and 82% of the atoms' spin on one O, it has 6 O at 2.07 Å, where Al had 6 O at 1.92 Å. At a charge of +2, it has 6 O at 1.95 to 2.16 Å, where Al had 6 O at 1.92 Å, and lies 0.3 Å off the site, and one O atom has moved 1.0 Å off its site, and two O have formed a bond of 1.44 Å.", "The defect's own relaxation in DD-RSH-CAM gained 0.10 eV at +2, 0.11 eV at +1 and 0.02 eV at 0. With self-interaction taken out, the study in r²SCAN traps a hole 0.69 eV from the valence-band top, at a charge of +1. Methods can differ by half an eV or more on such a carrier, even on one structure.", "The following capture's numbers are only for information, and aren't settled, since its level isn't. At a charge of +1 the defect can capture an electron from the conduction-band bottom, which frees 6.66 eV. The atoms then move, by 2.5 amu^½ Å in mass-weighted distance, and give 1.61 eV to phonons, so the emission peaks at 5.05 eV. Of that relaxation, 0.37 eV is the correction for the cell's size, mostly for the ions' polarisation beyond it. The motion and its forces are only those within the cell. By the forces that set off that motion, the phonons' mean energy is 65 meV, and so the Huang–Rhys factor is 25. That makes the band 0.76 eV wide at half its height in the cold, and 0.83 eV at 300 K. The two states' parabolas cross 4.0 eV up, which is the classical barrier to capture without light. Any error in DD-RSH-CAM's gap passes into these energies.", "Where Sc has a partly filled d or f shell, its levels are less sure, since its starting structures and spins come from semilocal functionals, and a hybrid too can misplace such a shell.", "The levels on the other site are only for information, and are from r²SCAN's energies in the first supercell, counted from HSE06's valence-band top. On Al2 it costs 1.10 eV more in mid-gap, and has (+3/+1) unsettled at 0.18 eV; (+1/0) at 0.65 eV.", "In our tests on oxides of Zn, Cd or main-group metals, DD-RSH-CAM's gap was usually wider than the measured one, in nine of them by 0.7 eV on average. So this gap may be too wide, and levels may lie nearer one edge or both than is given.", "The search can miss holes that are trapped on separate anions, and the hybrid was given a further start for them only where its notes say so, on one choice of atoms. So a state with several holes may lie lower than any here, by some tenths of an eV or more, which would move or add levels on the valence band's side.", "This Sc has no valence electron left to give once the defect's charge is 0, so at +2 the further holes are on the host's atoms.", "Only the nearest neighbours are listed, so longer bonds may be left out."]}, "run_times": ["HSE06 single point, with a search for lower states, in our DFT code (80 atoms): 205 s on 8 vCPUs (AMD EPYC).", "HSE06 relaxation, with a search for lower states, in our DFT code, 4 runs (80 atoms): 130 to 723 s each on 8 vCPUs (AMD EPYC, Intel Xeon).", "HSE06 band edges of the host in our DFT code (80 atoms): 66 s on 16 vCPUs (AMD EPYC).", "HSE06 relaxation of the host's own cell in our DFT code (80 atoms): 94 s on 8 vCPUs (AMD EPYC).", "HSE06 band edges of the host in our DFT code (80 atoms): 434 s on 8 vCPUs (Intel Xeon).", "DD-RSH-CAM single point, with a search for lower states, in our DFT code, 2 runs (80 atoms): 277 to 325 s each on 8 vCPUs (AMD EPYC, Intel Xeon).", "DD-RSH-CAM relaxation, with a search for lower states, in our DFT code, 4 runs (80 atoms): 237 to 3,370 s each on 8 vCPUs (AMD EPYC, Intel Xeon).", "DD-RSH-CAM band edges of the host in our DFT code (80 atoms): 80 s on 16 vCPUs (AMD EPYC).", "DD-RSH-CAM relaxation of the host's own cell in our DFT code (80 atoms): 570 s on 8 vCPUs (Intel Xeon).", "DD-RSH-CAM band edges of the host in our DFT code (80 atoms): 540 s on 8 vCPUs (Intel Xeon).", "r²SCAN single point, with a search for lower states, in our DFT code, 3 runs (80 atoms): 51 to 68 s each on 8 vCPUs (Intel Xeon).", "r²SCAN single point of a reference in our DFT code, 2 runs (1 to 2 atoms): 3 to 11 s each on 8 vCPUs (AMD EPYC)."]}